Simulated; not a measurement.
{"formula": "Rb2PbRhCl8", "space_group": "P-1", "property": "band gap", "method": {"name": "HSE06, without phonons or spin–orbit coupling", "program": "dft", "known_error": "We have no test on such magnets, and in our tests on 44 magnetic insulators of 3d metals HSE06 missed the measured gap by 0.7 eV on average."}, "notes": ["Whether the gap is direct is judged in the zone of the magnetic cell, which is twice as large as the crystal's primitive cell and folds its bands.", "In our tests on eight semiconductors of Ru or Ir, HSE06's gaps were 0.3 eV wider than measured on average, and r²SCAN's were the nearer in six.", "Spin–orbit coupling, which is left out, may narrow or close this gap.", "In our tests on 186 insulators with lead, it took 0.3 eV off the gap in the median, and up to 1.4.", "The remaining notes are on the crystal's structure and ground state.", "r²SCAN+rVV10 can choose the wrong magnetic order, or give one to a crystal that really has none."], "structure": {"cell": {"a": 6.363, "b": 7.912, "c": 8.049, "alpha": 77.69, "beta": 72.54, "gamma": 73.39}, "sites": [["Rb", "2i", 0.3742, 0.3189, 0.3681], ["Pb", "1a", 0, 0, 0], ["Rh", "1c", 0, 0.5, 0], ["Cl", "2i", 0.1503, 0.5476, 0.6936], ["Cl", "2i", 0.1795, 0.0175, 0.658], ["Cl", "2i", 0.2495, 0.6447, 0.042], ["Cl", "2i", 0.2677, 0.2249, 0.0154]], "relaxed_in": "r²SCAN+rVV10", "starting_structure": "a calculated one from the Alexandria database"}, "values": {"band_gap_eV": 0.76, "gap_type": "indirect", "least_direct_gap_eV": 0.87, "band_gap_with_spin_orbit_eV": null, "sizes_of_the_largest_moments_within_atomic_spheres_μB": {"Cl": 0.18, "Pb": 0.15}}, "ground_state": {"method": "r²SCAN+rVV10", "program": "dft", "energy_above_hull_meV_per_atom": 92, "band_gap_eV": 0.13, "band_gap_with_spin_orbit_eV": 0.12, "magnetic_order": "antiferromagnetic"}, "notes_on_the_results": {"notes": ["HSE06 with spin–orbit coupling isn't set up here for magnets. The change that the coupling makes in r²SCAN+rVV10 would leave a gap of 0.76 eV, but what it does to this partly filled shell there needn't hold in HSE06."]}, "run_times": {"this_property": ["HSE06 single point with band energies, 2 runs (24 atoms, 12 k-points, bands at 7 k-points, spin-polarised): 71 s to 1.8 min each on 32 vCPUs (Intel Xeon).", "PBEsol+U single point (24 atoms, 4 k-points, spin-polarised): 12 s on 4 vCPUs (Intel Xeon).", "HSE06 single point (24 atoms, 12 k-points, spin-polarised): 44 s on 32 vCPUs (Intel Xeon).", "Together these used 2.0 vCPU-hours."]}}